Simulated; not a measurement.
{"step": "IrCl3* + Si* → IrCl2* + SiCl*", "covered_by": "Si*, 8 in the cell, or 7.8 a nm²", "face": "Ir(111)", "about": "Part of a network of reactions for the thermal atomic layer deposition of Ir on itself. The slab was cut from the crystal at rev-vdW-DF2's lattice (a = 3.859 Å), and is 11.1 Å thick, with its lowest 67% of atoms held. In rev-vdW-DF2's tests of this slab with Cl, CO and an adatom, a finer k-mesh than the energies' moved an energy of adsorption by up to 0.02 eV (1.0%), a wider cell (where the site was the same) by 0.05 eV (2.3%), and more held layers by 0.06 eV (2.9%), where the percentages are of those energies' mean size.", "method": "Plane-wave PAW DFT in our DFT code. rev-vdW-DF2 made the structures and vibrations, from starts that learned potentials proposed, and r²SCAN+rVV10, optB88-vdW and RPBE are single points on those structures. optB88-vdW is close kin to rev-vdW-DF2, so their agreement shows little. RPBE has no dispersion, so it binds large fragments too weakly, to the slab and to each other. A star marks what is adsorbed. Energies are electronic, with no zero-point energy unless they say so. PET-MAD ran with D3 dispersion. The slab is Ir96, with its lowest 64 atoms held, in a cell of 1.03 nm² by 30 Å, with a dipole correction. Its k-mesh is 2×2 shifted for structures and 3×3 shifted for energies, which are extrapolated from a Gaussian smearing of 0.2 eV. Each energy had a search for lower electronic states. rev-vdW-DF2's also tested for a magnet, and the other methods have spin only where it found one. In a bond or a structure the slab's atoms are marked (s) and the layer's (l), and z is from the slab's highest atom under the layer alone. Atoms count as bonded within 1.22 times the sum of their covalent radii plus 0.1 Å, and hollows of different stacking aren't told apart. Wavenumbers are with the slab held still, so by the reduced mass the stretch of a bond to one of its atoms is too low, by up to about half where that atom is much the lighter. The layer is held still too, so the stretch of a heavy atom's bond to one of its light atoms can be several times too low. The layer serves as the surface. Its atoms stay near their places in the lowest arrangement found in which all touch the slab, and none of the slab's moves by over about 1.8 Å. Each energy is taken against that layer alone. Whatever the equation names is added to the whole layer. Whether such a layer would form, or last at a process's temperature, isn't tested here. Each reactant and product is at its lowest found, in a cell of its own with the whole layer.", "the_layer_alone_in_rev-vdW-DF2": {"copies_by_their_bonds": {"Si to 3 Ir": 8}, "contacts_of_bonding_length_between_copies": {"Si–Si": 8}}, "search": "The learned potential PET-MAD began 18 scans and 40 guesses with the bonds half made, and refined the lowest. DFT tried 2 of its lowest paths, and a lower one may exist. Moves between sites are taken to be faster than the step.", "known_errors": ["Against 15 barriers of small molecules on Ru, Rh, Ir and NiAl, derived from measurements (three are those of functionals that match molecular beams, one of them RPBE), the mean absolute error was 0.41 eV (46% of the mean size) in rev-vdW-DF2, 0.50 (55%) in r²SCAN+rVV10, 0.35 (39%) in optB88-vdW and 0.16 (18%) in RPBE. On average rev-vdW-DF2 put the 7 from the gas 0.56 eV (77%) too low, the 5 splittings on the surface 0.29 eV (31%) too low and the 3 recombinations 0.28 eV (22%) too high. In rev-vdW-DF2, 29 differences between them of over 0.2 eV (0.87 on average) were 58% off, and 86% had the right sign. So rev-vdW-DF2 missed our pass mark (0.2 eV and 25%, with differences under 50% off and 85% right in sign). RPBE met it. Trends between faces are barely tested. No measured case had a halogen, a precursor or a large ligand, or was on Mo or a silicide.", "In all 26 whole reactions that were checked against tabulated enthalpies (of metal halides, carbonyls and RuO₄), all four methods put the way from the gaseous precursor to the film too far uphill, by a mean 1.6 to 1.9 eV a molecule (47% to 57% of the mean size). Their spread doesn't show this error, and how it's shared among the steps is unknown.", "That check is of clean faces. Among spectators only two values were checked, water's binding among O on Ru and CO's barrier to burning among O on Rh (with 0.44 of a layer, against the measured 0.5), and the mean absolute error was 0.18 eV (20% of the mean size) in rev-vdW-DF2, 0.33 (37%) in r²SCAN+rVV10, 0.18 (21%) in optB88-vdW and 0.27 (30%) in RPBE. These are too few for a pass.", "A lower arrangement may exist. A fragment that is no step's reactant has seldom had such a start.", "Of 161 random states and tops on covered faces, a search twice as long from another seed found one lower by over 0.1 eV for 29 (18%), by 1.12 eV at most, and only a higher one for 25. It found one for 1 of the 2 that had none.", "In 14 random cases with no spin in the narrower cells, VASP's r²SCAN+rVV10 gave the saddles' heights over their two ends within 0.008 eV of this program's on average (1.0% of their mean size), and 0.04 eV at worst."], "outcome": "On the lowest proposed path DFT couldn't converge this step's saddle, so the barrier is only an estimate, which may be too high or too low. The top is no stationary point: DFT relaxed it with its reacting coordinates held where PET-MAD's path was highest, and with springs on any other bond within the adsorbate that was about to part. ", "in_rev-vdW-DF2": {"apart": {"IrCl3*": "Ir to 2 Si; Cl to 1 Si (×2)", "Si*": "Si to 3 Ir and 2 Si"}, "at_the_top": {"bonds_to_the_slab_Å": {"Ir1–Si(l)": [2.21, 2.28], "Cl2–Si(l)": [2.44], "Cl3–Si(l)": [2.25], "Si5–Ir(s)": [2.42, 2.44, 2.48], "Si5–Si(l)": [2.53, 2.74]}, "own_bonds_Å": {"Ir1–Cl2": 2.36, "Ir1–Cl4": 2.27, "Cl3–Si5": 2.66}, "bader_charge_e": -1.46, "bader_charges_e": {"Ir1": -0.69, "Cl2": -0.49, "Cl3": -0.65, "Cl4": -0.44, "Si5": 0.82}, "work_function_eV": {"the_layer_alone": 5.23, "with_it": 5.33}, "wavenumbers_cm-1": "40 45 65 78 83 104 136 145 179 195 224 237 267 298 342", "structure_Å": "Ir1 0.00 0.00 3.56; Cl2 1.34 -1.93 3.78; Cl3 2.31 2.07 3.66; Cl4 -1.43 1.67 4.13; Si5 2.46 4.07 1.91; Si(l) 1.10 1.21 1.97; Si(l) -0.85 -0.79 1.69; Si(l) 0.96 -3.25 1.77; Ir(s) 0.81 3.04 0.37; Ir(s) 3.53 3.06 -0.04; Ir(s) 2.16 5.47 -0.04; Si(l) 0.74 6.20 1.88; Si(l) 4.99 4.03 1.91"}}, "notes": ["The equation's Si* is a further atom on the whole layer, which is often bound more weakly than the layer's own, and its coverage isn't the layer's. Handing the same piece to the layer's own atoms is another step, the plain splitting.", "Where a top lies below the reactants or the products, the barrier is only the rise to the higher of those."], "doubts": ["Some of these results are doubtful; see the notes after them."], "notes_on_the_results": {"doubts": ["IrCl3* moves an atom of the slab or the layer by 1.36 Å, so it doesn't simply lie on the face as that was cut.", "IrCl3* has a pose 0.33 eV lower in rev-vdW-DF2 that counts as broken, though its Ir–Cl distance is only 3.00 Å, so its energy depends on where a bond is taken to end.", "In rev-vdW-DF2 1 of 5 starts of IrCl3* didn't stay as they were. The lowest of those became IrCl2* + Cl*, 0.33 eV below the given state, which may be short-lived.", "On PET-MAD 101 of 112 starts of IrCl3* broke up, so it may split as it lands. Its state is only the lowest that stayed whole."]}, "run_times": ["a search for a fragment's layers with the learned potential PET-MAD (114 atoms): 1,962 s on 16 vCPUs (AMD EPYC).", "anneals by molecular dynamics, and relaxations with a learned potential, and not DFT (104 atoms): 110 s on one shared H100.", "relaxations with a learned potential, and not DFT (104 atoms): 1 s on one shared H100.", "rev-vdW-DF2 relaxation of a slab in our DFT code, 5 runs (104 atoms): 64 to 421 s each on 16 vCPUs (AMD EPYC, Intel Xeon).", "rev-vdW-DF2 single point on a slab in our DFT code, with a search for lower electronic states, 4 runs (104 to 109 atoms): 35 to 733 s each on 16 vCPUs (AMD EPYC).", "a search for a fragment's poses with the learned potential PET-MAD (108 atoms): 1,458 s on 16 vCPUs (AMD EPYC).", "a search for a step's saddles with the learned potential PET-MAD (109 atoms): 2,987 s on 16 vCPUs (AMD EPYC).", "rev-vdW-DF2 search for a saddle and its ends in our DFT code, with the learned potential PET-MAD choosing the steps (109 atoms): 2,084 s on 16 vCPUs (Intel Xeon).", "r²SCAN+rVV10 single point on a slab in our DFT code, with a search for lower electronic states, 2 runs (104 to 109 atoms): 284 to 305 s each on 16 vCPUs (AMD EPYC).", "optB88-vdW single point on a slab in our DFT code, with a search for lower electronic states, 2 runs (104 to 109 atoms): 68 to 98 s each on 16 vCPUs (AMD EPYC, Intel Xeon).", "RPBE single point on a slab in our DFT code, with a search for lower electronic states, 2 runs (104 to 109 atoms): 51 to 85 s each on 16 vCPUs (AMD EPYC).", "rev-vdW-DF2 force constants of an adsorbate by finite differences in our DFT code (109 atoms): 1,603 s on 16 vCPUs (Intel Xeon)."]}